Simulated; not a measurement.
{"fragment": "Rh(CO)", "formula": "RhCO", "face": "Rh(111)", "about": "Part of a network of reactions for the thermal atomic layer deposition of Rh on itself. The slab was cut from the crystal at rev-vdW-DF2's lattice (a = 3.811 Å), and is 6.6 Å thick, with its lowest 50% of atoms held. In rev-vdW-DF2's tests of this slab with Cl, CO and an adatom, a finer k-mesh than the energies' moved an energy of adsorption by up to 0.01 eV (0.6%), a wider cell (where the site was the same) by 0.04 eV (2.1%), and more held layers by 0.06 eV (3.0%), where the percentages are of those energies' mean size. The clean slab has no moment in rev-vdW-DF2, but r²SCAN+rVV10 has a magnetic state that is 3 meV an atom lower, which isn't used.", "method": "Plane-wave PAW DFT. rev-vdW-DF2 made the structures and vibrations, from starts that learned potentials proposed, and r²SCAN+rVV10, optB88-vdW and RPBE are single points on those structures. optB88-vdW is close kin to rev-vdW-DF2, so their agreement shows little, and RPBE has no dispersion, so it binds large fragments too weakly. A star marks what is adsorbed. Each fragment is alone in its cell on a clean face, where a film that grows is crowded and rough. Energies are electronic, with no zero-point energy unless they say so. The slab is Rh64, with its lowest 32 atoms held, in a cell of 1.01 nm² by 22.5 Å, with a dipole correction. Its k-mesh is 2×2 shifted for structures and 3×3 shifted for energies, which are extrapolated from a Gaussian smearing of 0.2 eV. Each energy had a search for lower electronic states. rev-vdW-DF2's also tested for a magnet, and the other methods have spin only where it found one. Free molecules and solids were relaxed in rev-vdW-DF2 too, in cells and meshes of their own, and each method has one cutoff for them and the slab. Atoms count as bonded within 1.22 times the sum of their covalent radii plus 0.1 Å, and hollows of different stacking aren't told apart. Wavenumbers are with the slab held still, so by the reduced mass the stretch of a bond to one of its atoms is too low, by up to about half where that atom is much the lighter.", "search": "The learned potential PET-MAD relaxed 48 starts, which were made by docking it at random sites. It then tried 32 changes to the lowest. Another learned potential relaxed 48 more starts. DFT relaxed 5 of the proposed structures.", "known_errors": ["Against 9 binding energies of H, O and small molecules on Ru, Rh and Ir, derived from measurements, the mean absolute error was 0.33 eV (29% of the mean size) in rev-vdW-DF2, 0.49 (43%) in r²SCAN+rVV10, 0.33 (29%) in optB88-vdW and 0.29 (25%) in RPBE. In rev-vdW-DF2, all of them were too strong. RPBE's error is mostly that of NH₃ and two alkanes, which it binds too weakly or not at all. In rev-vdW-DF2, 7 differences between them of over 0.2 eV (0.61 on average) were 25% off, and 100% had the right sign. So rev-vdW-DF2 missed our pass mark (0.2 eV and 25%, with differences under 50% off and 85% right in sign). Trends between faces are barely tested. No measured case had a halogen, a precursor or a large ligand, or was on Mo or a compound.", "In all 26 whole reactions that were checked against tabulated enthalpies (of metal halides, carbonyls and RuO₄), all four methods put the way from the gaseous precursor to the film too far uphill, by a mean 1.6 to 1.9 eV a molecule (47% to 57% of the mean size). Their spread doesn't show this error, and how it's shared among the steps is unknown.", "A random 75 early fragments were searched again, about three times as hard and from another seed. In rev-vdW-DF2 that found a state over 0.1 eV lower (3% of a mean formation energy) in 6 of them, by at most 0.8 eV. The larger ones among them had had about 50 to 65 starts on PET-MAD, where later ones have 112."], "formation_energy_eV": {"reaction": "Rh(solid) + CH4(g) + H2O(g) → Rh(CO)* + 3 H2(g)", "rev-vdW-DF2": 2.05, "r²SCAN+rVV10": 2.22, "optB88-vdW": 1.92, "RPBE": 2.25, "range": "0.33 eV, 16% of their mean size (0.30 eV without RPBE)", "signs": "agree"}, "in_rev-vdW-DF2": {"bonded": "Rh to 3 Rh; C to 1 Rh", "bonds_to_the_slab_Å": {"Rh1–Rh(s)": [2.51, 2.51, 2.67], "C2–Rh(s)": [1.98]}, "own_bonds_Å": {"Rh1–C2": 1.95, "C2–O3": 1.18}, "bader_charge_e": -0.11, "bader_charges_e": {"Rh1": 0.15, "C2": 0.82, "O3": -1.08}, "work_function_eV": {"clean": 5.43, "with_it": 5.33}, "d_band_centre_of_the_bonded_atoms_when_clean_eV": -1.77, "largest_move_of_a_slab_atom_Å": 0.17, "wavenumbers_cm-1": "36 81 88 174 204 380 398 467 1788", "poses_and_their_eV_above_it_on_the_structures_mesh": [["Rh to 3 Rh; C to 1 Rh", 0.0], ["Rh to 3 Rh; C to 1 Rh", 0.05], ["Rh to 3 Rh; C to 1 Rh", 0.19], ["Rh to 3 Rh", 0.23], ["Rh to 3 Rh; C to 3 Rh; O to 1 Rh", 0.24]], "structure_Å": "Rh1 0.00 0.00 2.05; C2 -1.66 1.01 2.14; O3 -2.28 1.42 3.07; Rh(s) -0.26 -1.45 0.02; Rh(s) -1.63 0.94 0.17; Rh(s) 1.13 0.95 0.02"}, "run_times": ["a search for a fragment's poses with the learned potential PET-MAD (67 atoms): 126 s on 16 vCPUs (AMD EPYC).", "relaxations with a learned potential, and not DFT (67 atoms): 18 s on one shared H100.", "rev-vdW-DF2 relaxation of a slab, 6 runs (64 to 67 atoms): 27 to 166 s each on 16 vCPUs (AMD EPYC).", "rev-vdW-DF2 single point on a slab, with a search for lower electronic states, 3 runs (64 to 67 atoms): 21 to 254 s each on 16 vCPUs (AMD EPYC).", "r²SCAN+rVV10 single point on a slab, with a search for lower electronic states, 2 runs (64 to 67 atoms): 103 to 123 s each on 16 vCPUs (AMD EPYC).", "optB88-vdW single point on a slab, with a search for lower electronic states, 2 runs (64 to 67 atoms): 39 to 43 s each on 16 vCPUs (AMD EPYC).", "RPBE single point on a slab, with a search for lower electronic states, 2 runs (64 to 67 atoms): 26 to 35 s each on 16 vCPUs (AMD EPYC).", "rev-vdW-DF2 force constants of an adsorbate by finite differences in the DFT code (67 atoms): 330 s on 16 vCPUs (AMD EPYC)."]}